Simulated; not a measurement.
{"material": "amorphous Al₆₁Hf₃₄Si₅ oxide", "family": "amorphous high-κ oxides", "design": {"base": "Al", "second": "Si", "second_percent": 5, "third": "Hf", "third_percent": 34, "fourth": null, "fourth_percent": 0, "nitrogen": 0}, "nominal_atomic_percent": {"Al": 22.63, "Hf": 12.62, "O": 62.89, "Si": 1.86}, "method": "The learned potential PET-MAD-S 1.6 cooled 6 melts of about 99 atoms (starting temperature 3500 to 4300 K) at 77 to 94 K/ps, with its pressure corrected to DFT's, to 45% of their starting temperature, and then to 300 K in a few ps. r²SCAN+rVV10 then relaxed each glass's atoms and volume at 0 K. Springs kept the hot anions from pairing. So fast a quench leaves more disorder than a real glass has, and the composition may really crystallise or unmix. VASP then calculated the cells in r²SCAN+rVV10 at one k-point, without spin. A cell counts as relaxed if no force is over 0.15 eV/Å. A learned potential proposes how the ions follow a strain or a field, and directions in which it slides are pinned. That can leave one cell's modulus a fifth too high. The moduli are Voigt's averages, an upper bound. Neighbours are counted within 1.32 times the cation's usual distance to its three nearest anions, and their means are over the cations. The mean bond length averages each kind of bond's median. The formation energy is from the elements' crystals and molecules, whose runs had their own cutoff and k-meshes, with no correction. The electrons' responses are plain r²SCAN's. The spectrum is of independent electrons on a finer mesh, with the empty bands raised by HSE06's shift. Tauc's line is fitted where α is 30,000 to 200,000 per cm, and no gap is given where it ends well below the cells' lowest transitions. The index is at 633 nm, from ε∞ in a finite field, with that spectrum's dispersion.", "check_against_measurements": {"summary": "Against measurements on dense films and bulk glasses of oxides and oxynitrides, this method's mean error, and its root-mean-square error in a change, were: density 1% low and 5% (45 cases); Young's modulus 18% low and 21% (29 cases); index 1% high and 3% (34 cases); dielectric constant κ 3% low and 37% (76 cases); Tauc gap 13% low and 23% (31 cases, and 1 with no value). Over amorphous materials of all sorts, they were 1% high and 2% for 50 bond lengths, and 1% high and 13% for 53 coordination numbers. No formation energy or thermal conductivity was compared.", "properties": {"density": {"bar": "met", "least_change_taken_as_resolved": "12%"}, "Young's modulus": {"bar": "missed, with an error in a change of 21% (23% among films), against a bar of 11% and 64% for predicting no change", "least_change_taken_as_resolved": "26%"}, "refractive index": {"bar": "missed, with an error in a change of 4.1% among films, against a bar of 3.5% and 19% for predicting no change", "least_change_taken_as_resolved": "7%"}, "dielectric constant κ": {"bar": "missed, with an error in a change of 37% (45% among films), against a bar of 15% and 90% for predicting no change", "least_change_taken_as_resolved": "57%"}, "Tauc gap": {"bar": "missed, with an error in a change of 23%, against a bar of 9% and 39% for predicting no change", "least_change_taken_as_resolved": "26%"}, "mean bond length": {"bar": "missed, with an error in a change of 2.7% among films, against a bar of 2% and 22% for predicting no change", "least_change_taken_as_resolved": "4%"}, "mean coordination number": {"bar": "missed, with an error in a change of 13% (15% among films), against a bar of 10% and 69% for predicting no change", "least_change_taken_as_resolved": "17%"}}}, "density_g_per_cm3": {"mean": 5.732, "standard_error": 0.042, "cells": 6}, "youngs_modulus_gpa": {"mean": 147.793, "standard_error": 3.814, "cells": 5}, "refractive_index": {"mean": 1.831, "standard_error": 0.008, "cells": 4}, "static_dielectric_constant": {"mean": 12.012, "standard_error": 0.608, "cells": 4}, "tauc_gap_ev": {"mean": 6.046, "standard_error": 0.033, "cells": 4}, "mean_coordination": {"mean": 5.164, "standard_error": 0.041, "cells": 6}, "mean_bond_length_angstrom": {"mean": 1.925, "standard_error": 0.004, "cells": 6}, "formation_energy_ev_per_atom": {"mean": -3.386, "standard_error": 0.006, "cells": 6}, "reuss_lower_bound_on_youngs_modulus_gpa": 134.637, "neighbours": {"Al": {"O": {"number": 4.604, "median_distance_angstrom": 1.807}}, "Hf": {"O": {"number": 6.333, "median_distance_angstrom": 2.104}}, "O": {"Al": {"number": 1.654, "median_distance_angstrom": 1.807}, "Hf": {"number": 1.273, "median_distance_angstrom": 2.104}, "Si": {"number": 0.118, "median_distance_angstrom": 1.643}}, "Si": {"O": {"number": 4.0, "median_distance_angstrom": 1.643}}}, "spectrum": {"note": "Near and below the gap it includes the defect states that so fast a quench leaves.", "photon_energy_ev": [5.0, 5.5, 6.0, 6.5, 7.0, 7.5, 8.0, 8.5, 9.0], "epsilon_2": [0.0, 0.0, 0.024, 0.224, 0.813, 1.731, 2.542, 2.957, 3.13]}, "notes_on_the_results": {"remarks": ["Cell 6 gave no elastic constants. They came out unstable, which this method's noise can cause.", "HSE06's highest filled and lowest empty levels at Γ, which may be a defect's, lie 5.88, 5.73, 5.98, 5.64 eV apart in the cells. It puts the six levels on each side of the gap 1.17 eV further apart, on average, than r²SCAN does.", "Tauc's line is fitted to the cells' mean r²SCAN spectrum of independent electrons, raised by that much, where α is 30,000 to 200,000 cm⁻¹. α first reaches 10,000 cm⁻¹ at 6.15 eV and 100,000 cm⁻¹ at 6.95 eV.", "The cells' own indices are 1.850, 1.824, 1.837, 1.813, and those cells' mean density is 5.690 g/cm³."]}, "run_times": ["melt and quench on the learned potential PET-MAD-S 1.6 (with VASP's single points, to correct its pressure), 6 runs (97 to 102 atoms): 6,809 to 13,868 s each on 4 vCPUs (AMD EPYC).", "r²SCAN+rVV10 relaxation in VASP, 6 runs (97 to 102 atoms): 193 to 931 s each on 16 vCPUs (AMD EPYC, Intel Xeon).", "r²SCAN response to a field in VASP, 4 runs (97 to 102 atoms): 1,054 to 1,412 s each on 16 vCPUs (AMD EPYC, Intel Xeon).", "r²SCAN+rVV10 force constants in VASP, 4 runs (97 to 102 atoms): 514 to 905 s each on 16 vCPUs (AMD EPYC).", "r²SCAN+rVV10 elastic constants in VASP, 5 runs (97 to 102 atoms): 698 to 3,929 s each on 16 vCPUs (AMD EPYC, Intel Xeon).", "HSE06 levels in VASP, 4 runs (97 to 102 atoms): 99 to 198 s each on 16 vCPUs (AMD EPYC, Intel Xeon).", "r²SCAN optical spectrum in VASP, 4 runs (97 to 102 atoms): 380 to 571 s each on 16 vCPUs (AMD EPYC, Intel Xeon).", "r²SCAN+rVV10 elastic constants in VASP, with no result: 975 s on 16 vCPUs (AMD EPYC)."]}